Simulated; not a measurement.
{"material": "amorphous Ge₃₅Sb₅Te₆₀", "family": "selector and phase-change alloys", "design": {"base": "Te", "second": "Sb", "second_percent": 5, "third": "Ge", "third_percent": 35, "fourth": null, "fourth_percent": 0}, "nominal_atomic_percent": {"Ge": 35.0, "Sb": 5.0, "Te": 60.0}, "method": "One cell of this glass, which learned potentials quenched from the melt and DFT then relaxed. One cell's values scatter about the glass's. The melts were cooled under a load, which was chosen to bring six trial glasses near their measured densities. So fast a quench leaves more disorder than a real glass has, and the composition may really crystallise or unmix. VASP then calculated the cells in r²SCAN+rVV10 at one k-point, without spin. A cell counts as relaxed if no force is over 0.15 eV/Å. A learned potential proposes how the ions follow a strain or a field, and directions in which it slides are pinned. That can leave one cell's modulus a fifth too high. The moduli are Voigt's averages, an upper bound. Neighbours are counted within 0.4 Å of the sum of their covalent radii but not across four-membered rings, and their means are over the atoms. The mean bond length averages each kind of bond's median. The formation energy is from the elements' crystals and molecules, whose runs had their own cutoff and k-meshes, with no correction. The electrons' responses are plain r²SCAN's. The spectrum is of independent electrons on a finer mesh, with the empty bands raised by HSE06's shift. Tauc's line is fitted where α is 100,000 to 400,000 per cm. The index is at 1550 nm, from that spectrum alone. The index leaves out the defects' absorption, below the Tauc gap or under 0.25 eV in r²SCAN. A nearly gapless cell's index can be a fifth from the others'.", "check_against_measurements": {"summary": "Against measurements on chalcogenide films and glasses, this method's mean error, and its root-mean-square error in a change, were: density 3% low and 4% (32 cases, and 1 with no value); Young's modulus 14% low and 20% (32 cases); index 7% high and 11% (18 cases); dielectric constant κ 4% high and 24% (8 cases, and 2 with no value); Tauc gap 22% low and 29% (27 cases). Over amorphous materials of all sorts, they were 1% high and 2% for 50 bond lengths, and 1% high and 13% for 53 coordination numbers. Between like materials the Tauc gap did no better than predicting no change. There were too few cases to judge dielectric constant κ. No formation energy or thermal conductivity was compared.", "properties": {"density": {"bar": "met", "least_change_taken_as_resolved": "10%"}, "Young's modulus": {"bar": "missed, with an error in a change of 20%, against a bar of 13% and 44% for predicting no change", "least_change_taken_as_resolved": "22%"}, "refractive index": {"bar": "missed, with an error in a change of 11%, against a bar of 3.5% and 22% for predicting no change", "least_change_taken_as_resolved": "13%"}, "mean bond length": {"bar": "missed, with an error in a change of 2.7% among films, against a bar of 2% and 22% for predicting no change", "least_change_taken_as_resolved": "4%"}, "mean coordination number": {"bar": "missed, with an error in a change of 13% (15% among films), against a bar of 10% and 69% for predicting no change", "least_change_taken_as_resolved": "17%"}}, "failed": {"Tauc gap, between like materials": "an error in a change of 29%, against a bar of 9% and 24% for predicting no change"}}, "doubts": ["Its gap in r²SCAN is under 0.25 eV on the spectrum's finer mesh, and defect levels often inflate such a cell's ε∞, which here is 19.9."], "atoms_in_the_cell": {"Ge": 35, "Sb": 6, "Te": 60}, "density_g_per_cm3": 5.553, "youngs_modulus_gpa": 27.006, "mean_coordination": 2.772, "mean_bond_length_angstrom": 2.713, "formation_energy_ev_per_atom": 0.05, "refractive_index": 4.78, "tauc_gap_ev": 0.466, "bulk_modulus_gpa": 19.827, "shear_modulus_gpa": 10.607, "electronic_dielectric_constant": 19.861, "hse06_gap_between_levels_at_gamma_ev": 0.419, "failures": [], "structure_from_the_learned_potential": {"cubic_cell_side_angstrom": 14.804, "positions_angstrom": {"Ge": [[1.014, 5.118, 7.581], [7.521, 3.618, 12.676], [14.002, 0.953, 7.826], [7.87, 2.041, 6.715], [13.146, 12.942, 13.134], [14.13, 1.995, 11.36], [12.349, 7.157, 2.476], [7.418, 10.687, 13.684], [3.435, 1.83, 12.927], [3.372, 6.936, 2.843], [6.686, 14.741, 5.872], [10.189, 8.504, 5.56], [0.643, 7.285, 14.502], [14.761, 1.693, 0.264], [10.02, 9.82, 9.779], [9.361, 2.509, 4.422], [2.932, 14.37, 6.939], [8.632, 5.438, 6.571], [2.369, 12.596, 11.733], [10.371, 11.939, 11.284], [0.304, 5.938, 5.271], [3.334, 1.852, 5.871], [3.543, 10.015, 7.369], [14.56, 11.894, 6.898], [2.259, 6.915, 8.674], [10.196, 12.558, 0.235], [8.447, 3.302, 10.342], [12.689, 5.458, 4.481], [13.881, 5.235, 13.613], [12.694, 1.691, 3.448], [7.764, 4.12, 1.095], [14.307, 6.163, 11.27], [11.209, 3.698, 0.775], [0.737, 8.453, 5.379], [8.303, 11.724, 7.31]], "Sb": [[3.954, 9.168, 12.214], [5.302, 4.382, 8.71], [2.586, 10.367, 0.708], [14.577, 14.578, 3.94], [7.488, 11.079, 2.792], [13.529, 11.076, 0.36]], "Te": [[5.38, 3.823, 2.063], [0.999, 9.13, 7.992], [4.151, 0.48, 0.263], [13.608, 3.773, 2.084], [3.228, 6.904, 0.214], [7.692, 7.917, 5.962], [7.396, 9.659, 9.421], [4.659, 7.498, 7.992], [1.292, 3.382, 13.44], [2.141, 6.387, 11.208], [8.722, 13.252, 5.169], [4.295, 11.715, 13.617], [11.678, 6.431, 14.774], [3.874, 10.933, 9.989], [4.874, 12.107, 3.345], [0.692, 2.037, 5.389], [5.266, 0.018, 3.658], [13.337, 8.576, 10.952], [6.36, 14.752, 12.535], [2.619, 3.087, 8.255], [6.535, 9.14, 0.898], [3.886, 0.002, 10.982], [10.431, 8.904, 2.98], [10.399, 0.943, 2.447], [6.559, 1.827, 9.249], [0.285, 14.679, 12.94], [6.921, 8.525, 11.961], [7.273, 12.449, 11.152], [10.792, 10.529, 7.259], [12.156, 3.165, 12.854], [2.131, 4.861, 3.785], [5.879, 6.335, 3.17], [13.076, 12.141, 10.657], [3.051, 9.134, 4.226], [9.395, 4.86, 3.028], [10.715, 2.815, 9.156], [1.893, 12.549, 5.355], [12.805, 13.896, 6.165], [5.281, 13.329, 7.657], [11.902, 12.562, 2.18], [11.779, 2.903, 5.625], [13.759, 4.691, 9.116], [13.739, 10.24, 4.834], [9.012, 13.575, 9.158], [12.082, 0.425, 9.96], [10.194, 10.245, 13.791], [7.792, 13.187, 0.947], [14.724, 8.291, 2.058], [0.923, 12.546, 1.278], [2.079, 1.386, 1.931], [8.333, 1.962, 14.523], [7.943, 5.862, 13.961], [8.107, 5.71, 9.33], [4.951, 3.905, 12.305], [1.203, 14.196, 8.963], [10.915, 14.374, 13.327], [0.956, 9.717, 13.204], [6.173, 4.049, 6.016], [10.802, 7.431, 10.506], [11.713, 6.753, 6.681]]}}, "structure_relaxed_by_dft": {"cubic_cell_side_angstrom": 14.84, "positions_angstrom": {"Ge": [[0.978, 5.175, 7.659], [7.618, 3.672, 12.568], [14.02, 0.887, 7.909], [7.86, 2.024, 6.779], [13.283, 12.99, 13.228], [14.209, 1.94, 11.4], [12.374, 7.229, 2.517], [7.505, 10.676, 13.626], [3.392, 2.014, 12.94], [3.371, 6.938, 2.915], [6.657, 14.758, 5.932], [10.145, 8.524, 5.565], [0.558, 7.332, 14.507], [14.833, 1.757, 0.372], [10.085, 9.844, 9.748], [9.26, 2.583, 4.298], [2.918, 14.352, 6.953], [8.541, 5.375, 6.511], [2.433, 12.67, 11.783], [10.46, 12.007, 11.305], [0.295, 5.938, 5.349], [3.323, 1.805, 5.859], [3.593, 10.025, 7.475], [14.49, 11.869, 6.941], [2.242, 6.958, 8.766], [10.246, 12.535, 0.257], [8.526, 3.333, 10.247], [12.775, 5.487, 4.46], [13.83, 5.133, 13.608], [12.634, 1.656, 3.465], [7.784, 4.188, 0.961], [14.309, 6.178, 11.343], [11.247, 3.666, 0.813], [0.712, 8.454, 5.512], [8.288, 11.744, 7.186]], "Sb": [[4.106, 9.215, 12.328], [5.231, 4.307, 8.746], [2.695, 10.446, 0.692], [14.557, 14.562, 4.004], [7.439, 11.072, 2.763], [13.641, 11.092, 0.404]], "Te": [[5.382, 3.859, 1.856], [0.993, 9.184, 8.11], [4.25, 0.628, 0.205], [13.666, 3.77, 2.191], [3.146, 6.95, 0.294], [7.634, 7.902, 5.933], [7.447, 9.711, 9.359], [4.676, 7.517, 8.188], [1.277, 3.608, 13.711], [2.088, 6.423, 11.288], [8.704, 13.337, 5.078], [4.386, 11.841, 13.683], [11.679, 6.424, 0.067], [3.986, 10.974, 10.1], [4.842, 12.135, 3.385], [0.653, 1.977, 5.405], [5.198, 0.009, 3.74], [13.254, 8.558, 11.147], [6.338, 14.788, 12.488], [2.564, 3.066, 8.252], [6.626, 9.11, 0.805], [3.875, 0.107, 11.006], [10.346, 8.846, 2.978], [10.345, 0.994, 2.364], [6.59, 1.805, 9.268], [0.37, 14.787, 13.094], [7.03, 8.508, 11.877], [7.408, 12.564, 11.112], [10.798, 10.576, 7.195], [12.209, 3.086, 12.901], [2.158, 4.872, 3.893], [5.876, 6.306, 3.198], [13.267, 12.176, 10.728], [3.052, 9.076, 4.383], [9.407, 4.938, 2.88], [10.813, 2.757, 9.241], [1.817, 12.529, 5.41], [12.756, 13.896, 6.197], [5.259, 13.302, 7.698], [11.94, 12.53, 2.232], [11.69, 3.026, 5.542], [13.718, 4.774, 9.127], [13.75, 10.188, 4.839], [9.054, 13.63, 9.003], [12.251, 0.273, 10.114], [10.272, 10.261, 13.751], [7.802, 13.154, 0.908], [14.735, 8.333, 2.062], [0.964, 12.575, 1.397], [2.144, 1.312, 1.957], [8.395, 2.014, 14.445], [8.152, 5.913, 13.85], [8.071, 5.738, 9.247], [5.021, 4.056, 12.273], [1.202, 14.14, 8.983], [11.022, 14.364, 13.384], [1.03, 9.792, 13.276], [6.106, 3.997, 5.997], [10.828, 7.361, 10.301], [11.706, 6.758, 6.625]]}}, "run_times": ["melt and quench on a learned NEP in LAMMPS, and an anneal on PET-MAD-S 1.6, 6 runs (99 to 101 atoms): 731 to 1,443 s each on 4 vCPUs (AMD EPYC, Intel Xeon).", "r²SCAN+rVV10 relaxation in VASP, 5 runs (99 to 101 atoms): 527 to 1,709 s each on 16 vCPUs (AMD EPYC, Intel Xeon).", "r²SCAN response to a field in VASP, with no result, 2 runs: 51 to 111 s each on 16 vCPUs (AMD EPYC, Intel Xeon).", "r²SCAN+rVV10 elastic constants in VASP, 4 runs (99 to 101 atoms): 771 to 1,765 s each on 16 vCPUs (AMD EPYC, Intel Xeon).", "HSE06 levels in VASP, 3 runs (99 to 101 atoms): 145 to 237 s each on 16 vCPUs (AMD EPYC, Intel Xeon).", "r²SCAN optical spectrum in VASP, 3 runs (99 to 101 atoms): 386 to 630 s each on 16 vCPUs (AMD EPYC, Intel Xeon).", "r²SCAN+rVV10 elastic constants in VASP, with no result: 345 s on 16 vCPUs (AMD EPYC).", "r²SCAN response to a field in VASP (101 atoms): 2,543 s on 16 vCPUs (Intel Xeon).", "r²SCAN+rVV10 force constants in VASP (101 atoms): 845 s on 16 vCPUs (AMD EPYC)."]}